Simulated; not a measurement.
{"formula": "Zn2GaCr3Se8", "space_group": "R-3m", "property": "electric field gradients and quadrupole couplings", "method": {"name": "r²SCAN", "program": "dft", "known_error": "In our tests on 74 crystals, none a known magnet or with a U, 83 quadrupole couplings lay typically 10% from the measured ones, but small ones can be far off, and in four salts with nearly degenerate d orbitals Fe's Mössbauer splittings were mostly 1.6 to 3 times too large."}, "notes": ["The gradients are for atoms at rest. Vzz is the tensor's principal value of largest size. A coupling is the size of eQVzz/h, for the isotope's tabulated quadrupole moment Q (Stone, IAEA, INDC(NDS)-0833, 2021). A site's number counts its element's sites in the structure's order.", "The gradients are those of the magnetic state, whose order, uneven filling of the orbitals or slight distortion can give a site a gradient or an asymmetry that the structure's symmetry forbids. Where it makes a site's atoms differ, the largest is given. An NQR line leaves out the hyperfine field of that order, which would split it.", "The remaining notes are on the crystal's structure and ground state.", "r²SCAN can choose the wrong magnetic order, or give one to a crystal that really has none."], "caution": "Some of these results are doubtful; see the notes after them.", "structure": {"cell": {"a": 7.477, "c": 18.322}, "sites": [["Zn", "6c", 0, 0, 0.376], ["Ga", "3a", 0, 0, 0], ["Cr", "9d", 0.5, 0, 0.5], ["Se", "6c", 0, 0, 0.2411], ["Se", "18h", 0.1551, 0.8449, 0.0879]], "relaxed_in": "r²SCAN", "starting_structure": "a calculated one from the Materials Project"}, "values": {"sites": {"Zn": {"Vzz_1e21_V_per_m2": 0.27, "asymmetry": 0.0, "isotope": "67Zn", "quadrupole_coupling_size_MHz": 0.788, "highest_NQR_line_MHz": 0.236}, "Ga": {"Vzz_1e21_V_per_m2": -0.44, "asymmetry": 0.0, "Vzz_axis": "along c", "isotope": "69Ga", "quadrupole_coupling_size_MHz": 1.83, "highest_NQR_line_MHz": 0.915}, "Cr": {"Vzz_1e21_V_per_m2": 0.85, "asymmetry": 0.93, "isotope": "53Cr", "quadrupole_coupling_size_MHz": 3.08, "highest_NQR_line_MHz": 1.75}, "Se1": {"Vzz_1e21_V_per_m2": 7.37, "asymmetry": 0.0}, "Se2": {"Vzz_1e21_V_per_m2": 5.43, "asymmetry": 0.89}}}, "ground_state": {"method": "r²SCAN", "program": "dft", "energy_above_hull_meV_per_atom": 34, "magnetic_order": "antiferromagnetic"}, "notes_on_the_results": {"notes": ["By Löwdin's projections, Ga's p orbital along the axis of Vzz holds 0.59 electrons, and the two across it 0.59 each on average. These counts move charge from anions to cations, so they compare only between sites with like neighbours, and to about 0.03 electron. In our tests an imbalance of under 0.2 electron followed the gradient poorly.", "Where the asymmetry is near 1, Vzz's sign and axis say little.", "The remaining notes are on the crystal's structure and ground state.", "Without a U, the gap in r²SCAN of a compound with moments on an open d shell can be several times too narrow."]}, "run_times": {"this_property": ["r²SCAN single point with electric field gradients (28 atoms, 64 k-points, spin-polarised): 25 s on 16 vCPUs (AMD EPYC).", "r²SCAN single point (28 atoms, 64 k-points, spin-polarised): 36 s on 16 vCPUs (AMD EPYC).", "Together these used 16 vCPU-minutes."]}}